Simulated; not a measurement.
{"formula": "CsLu7S11", "space_group": "Cmce", "property": "relaxed structure and ground state", "method": {"name": "PBEsol", "program": "VASP 6.6.1", "in_general": "The crystal is relaxed with density functional theory in VASP, a plane-wave PAW code, using PBEsol, a GGA functional, with spin. DFT starts from a learned potential's guess (PET-MAD or PET-OMat) where that lies near the starting structure, and from the starting structure too where the guess goes far. A few collinear magnetic orders are tried wherever a moment survives, and the relaxation keeps the starting symmetry unless such an order lowers it. All this is at 0 K, for perfectly ordered crystals, without zero-point energy, spin–orbit coupling, a Hubbard U or long-range dispersion forces. VASP gives the energies, forces and stresses, and our own optimiser moves the atoms and the cell, with the stress corrected for the finite cutoff."}, "structure": {"cell": {"a": 15.053, "b": 13.209, "c": 18.581}, "sites": [["Cs", "8f", 0, 0.0879, 0.0946], ["Lu", "8c", 0.25, 0.25, 0], ["Lu", "8d", 0.3764, 0, 0], ["Lu", "8f", 0, 0.0961, 0.6752], ["Lu", "16g", 0.1271, 0.1738, 0.3273], ["Lu", "16g", 0.2438, 0.0801, 0.841], ["S", "8e", 0.25, 0.2625, 0.25], ["S", "8f", 0, 0.0747, 0.4098], ["S", "8f", 0, 0.2369, 0.246], ["S", "16g", 0.1258, 0.1619, 0.5824], ["S", "16g", 0.1271, 0.1727, 0.9168], ["S", "16g", 0.1293, 0.002, 0.7455], ["S", "16g", 0.2453, 0.0859, 0.4177]], "relaxed_in": "PBEsol", "starting_structure": "a measured one from the Crystallography Open Database", "before_relaxation": {"space_group": "Cmce", "cell": {"a": 15.228, "b": 13.357, "c": 18.777}, "sites": [["Cs", "8f", 0, 0.0896, 0.0911], ["Lu", "8c", 0.25, 0.25, 0], ["Lu", "8d", 0.3768, 0, 0], ["Lu", "8f", 0, 0.0969, 0.6758], ["Lu", "16g", 0.1271, 0.1743, 0.3265], ["Lu", "16g", 0.2432, 0.0795, 0.8411], ["S", "8e", 0.25, 0.2638, 0.25], ["S", "8f", 0, 0.0742, 0.4089], ["S", "8f", 0, 0.2363, 0.246], ["S", "16g", 0.1264, 0.1603, 0.5821], ["S", "16g", 0.1277, 0.1727, 0.9165], ["S", "16g", 0.1295, 0.0023, 0.7449], ["S", "16g", 0.2438, 0.0862, 0.4177]]}}, "values": {"volume_Å3_per_atom": 24.31, "density_g_per_cm3": 6.15, "formation_energy_eV_per_atom": -2.026, "band_gap_eV": 1.61, "least_direct_gap_eV": 1.73, "magnetic_order": "none"}, "measured": ["Measured at an unlisted temperature: a = 15.228 Å, b = 13.357 Å and c = 18.777 Å (Lin et al., Inorganic Chemistry, 2012; COD 4328906). The relaxed volume is 3.3% smaller. In the measured cell, the relaxed fractional coordinates put every atom within 0.07 Å of its measured place."], "notes_on_the_results": {"notes": ["Relaxed CsLu₇S₁₁: space group Cmce, 76 atoms in the primitive cell, 24.31 Å³ per atom, 6.15 g/cm³", "Neighbours: Cs has 11 S at 3.43 to 3.98 Å. Lu1, Lu2, Lu3, Lu4 and Lu5 have 6 S at 2.56 to 2.78 Å [LuS₆ octahedron, angles 83 to 99°]. S1 has 4 Lu (2 at 2.62 and 2 at 2.68 Å). S2 has 5 Lu (2 at 2.69, 1 at 2.75 and 2 at 2.78 Å). S3 has 3 Lu (1 at 2.57 and 2 at 2.58 Å) and 1 Cs at 3.43 Å. S4, S6 and S7 have 4 Lu at 2.62 to 2.71 Å and 1 Cs at 3.74 to 3.84 Å. S5 has 3 Lu (1 at 2.56 and 2 at 2.62 Å) and 2 Cs at 3.94 and 3.98 Å. The shortest Lu–Lu distance is 3.39 Å.", "Formation energy: −2.026 eV per atom, from bcc Cs (space group Im-3m), hcp Lu (space group P6_3/mmc) and orthorhombic S₈ (space group Fddd).", "Magnetism: no moments survive from a start with parallel spins.", "Band gap (PBEsol): 1.61 eV, indirect, from Γ to the zone-boundary point k = (1, 0, 0). The least direct gap is 1.73 eV, at the zone-boundary point k = (1, 0, 0). Here k is in the reciprocal axes of the conventional cell."]}, "run_times": {"this_calculation": ["The learned potential PET-MAD, first guess at the structure, which DFT may not use (76 atoms): 10 s on 4 vCPUs (Intel Xeon).", "VASP, PBEsol single point, 2 runs (76 atoms): 26 min (4 k-points, spin-polarised, light settings) and 43 min (16 k-points) on 32 vCPUs (AMD EPYC).", "The learned potential PET-OMat, finite-difference Hessian to precondition DFT's relaxation (76 atoms): 22 s on 4 vCPUs (AMD EPYC).", "VASP, PBEsol relaxation (76 atoms, 4 k-points, 19 steps): 5.3 h on 32 vCPUs (Intel Xeon).", "VASP, PBEsol single point with band energies (76 atoms, 8 k-points, bands at 20 k-points): 3.4 h on 32 vCPUs (AMD EPYC).", "Together these used 316 vCPU-hours."]}}